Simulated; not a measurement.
{"formula": "CeMgI6", "space_group": "P-31m", "property": "Bader charges", "method": {"name": "r²SCAN+rVV10, with Bader's analysis of the density", "program": "our DFT code", "known_error": "In our tests on over 100 crystals, our DFT code's and VASP's mean charges of an element differed by 0.01 e in the median, and by about 0.3 e at most, in perchlorates, where our DFT code's match a calculation with all the electrons."}, "notes": ["A Bader charge is not an oxidation state: in a salt it's usually smaller, and in an alloy it also counts how the atoms share the space.", "Our own script averages the atoms' charges, and gives any maximum of the density on a bond between two like atoms of a non-metal or metalloid to those atoms.", "The values leave out spin–orbit coupling.", "The remaining notes are on the crystal's structure and ground state.", "r²SCAN leaves the 4f electron of trivalent Ce at the Fermi level, which can make an insulator a metal. A partly filled 4f shell has several states in r²SCAN, and a calculation can end in one that is up to 0.1 eV per atom above the lowest."], "caution": "The crystal's structure or ground state is in some doubt; see the notes after the results.", "structure": {"cell": {"a": 7.258, "c": 7.221}, "sites": [["Ce", "1a", 0, 0, 0], ["Mg", "1b", 0, 0, 0.5], ["I", "6k", 0.3257, 0, 0.2602]], "relaxed_in": "r²SCAN+rVV10", "starting_structure": "a calculated one from the Alexandria database"}, "values": {"mean_charges_e": {"Ce": 1.84, "Mg": 1.67, "I": -0.58}, "mean_basin_volumes_Å3": {"Ce": 20.2, "Mg": 6.5, "I": 50.0}}, "ground_state": {"method": "r²SCAN+rVV10", "program": "our DFT code", "energy_above_hull_meV_per_atom": 69, "magnetic_order": "none"}, "notes_on_the_results": {"notes": ["The remaining notes are on the crystal's structure and ground state.", "The crystal's relaxation began in space group C2/m with 8 atoms in the primitive cell, and ended within 0.03 Å of the higher symmetry of space group P-31m.", "At its size, the gap in r²SCAN+rVV10 is typically 20 to 40% too narrow, by our tests, and can be under half the real one.", "Its Ce comes out tetravalent, with no moment, which is doubtful in a compound without N, O, F or Cl: in our tests Ce was trivalent in all 30 such compounds that had a gap and a measured structure, though most of their formulas ask for that. So the real crystal, if it exists, may have moments on Ce, and then a narrower gap or none, whatever the method's usual error."]}, "run_times": {"this_property": ["Our DFT code, r²SCAN+rVV10 single point with Bader charges (8 atoms, 5×5×5 k-mesh): 93 s on 4 vCPUs (Intel Xeon)."]}}